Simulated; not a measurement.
{"formula": "UGeO4", "space_group": "I4_1/a", "property": "effective masses", "method": {"name": "r²SCAN+U without spin–orbit coupling or phonons, as the bare bands' conductivity masses, averaged over each edge's carriers at 300 K", "program": "The DFT code and BoltzTraP2 26.3.1"}, "notes": ["A carrier's mass is the harmonic mean over directions.", "The distance to the next band is the least at one k-point, among the states within 0.1 eV of the edge.", "The masses are averaged over magnetic domains.", "The moments are held in their order, which a real crystal may have lost at 300 K. Another order, even of nearly the same energy, can halve or double a heavy mass.", "Values are capped at 50 mₑ. A heavier mass is only rough, and the interpolation's noise can make it far too light.", "These masses can depend strongly on the U, and with the same U two codes differed by a quarter in one of our tests. Real carriers in such a crystal may hop as small polarons, which are left out.", "In reality an actinide's 5f bands are much changed by spin–orbit coupling and by correlation, which are left out, so the figures for any edge that is made of them are only a rough guide.", "The remaining notes are on the crystal's structure and ground state.", "The ground state's moments on uranium are the spins alone, without the orbital moments that spin–orbit coupling brings. The real moments on uranium, and their order, may be quite different, or they may vanish.", "In our tests on UO₂, CeO₂ and CeF₃, the gap in r²SCAN+U was about 1 to 3 eV too narrow (against the measured gaps in Chen and Kaltsoyannis, J. Phys. Chem. C 126, 11426, 2022; Lukens et al., Chemical Science, 2023; and Itoh et al., Journal of Luminescence, 2009).", "With spin–orbit coupling a gap in r²SCAN+U is usually too narrow, so it needn't be nearer the real one than the gap without.", "r²SCAN+U can choose the wrong magnetic order, or give one to a crystal that really has none."], "caution": "Some of these results are doubtful; see the notes after them.", "values": {"electron_mass_mₑ": "over 50", "electron_masses_by_direction_mₑ": {"in the ab plane": "over 50", "along c": "over 50"}, "electron_density_of_states_mass_mₑ": 21, "effective_density_of_conduction_states_at_300_K_per_cm3": 2.5e+21, "distance_to_the_next_conduction_band_of_its_spin_eV": 0.08, "hole_mass_mₑ": 49, "hole_masses_by_direction_mₑ": {"in the ab plane": "over 50", "along c": 25}, "hole_density_of_states_mass_mₑ": 25, "effective_density_of_valence_states_at_300_K_per_cm3": 3e+21, "distance_to_the_next_valence_band_of_its_spin_eV": 0.03}, "structure": {"origin_choice": 2, "cell": {"a": 5.095, "c": 11.318}, "sites": [["U", "4a", 0, 0.25, 0.125], ["Ge", "4b", 0, 0.25, 0.625], ["O", "16f", 0.157, 0.0057, 0.2962]], "relaxed_in": "r²SCAN+U (U = 1 eV on uranium)", "starting_structure": "a calculated one from the Materials Project"}, "ground_state": {"method": "r²SCAN+U", "program": "dft", "energy_above_hull_meV_per_atom": 9, "magnetic_order": "antiferromagnetic"}, "notes_on_the_results": {"notes": ["Electrons: 81 mₑ in the ab plane and 59 along c, with a harmonic mean of 72. Their density-of-states mass, with all bands and valleys, is 21.3 mₑ. At the edge's own wavevector, the next band of its spin lies 0.14 eV higher. Among the states within 0.1 eV of the edge, that vertical distance falls to about 0.08 eV.", "Holes: 93 mₑ in the ab plane and 25.3 along c, with a harmonic mean of 49.1. Their density-of-states mass, with all bands and valleys, is 24.5 mₑ. At the edge's own wavevector, the next band of its spin lies 0.08 eV lower. Among the states within 0.1 eV of the edge, that vertical distance falls to about 0.03 eV.", "The gap of these bands, 1.61 eV, is well under HSE06's, 3.07, so their edges may be other states than the real ones, or have other shapes.", "The magnetic cell is twice as large as the crystal's primitive cell. That folds the bands, so the next band can be the same one, brought from another wavevector.", "The remaining notes are on the crystal's structure and ground state.", "An order of the f orbitals strains the crystal by up to 0.5% and shifts atoms by up to 0.04 Å, which is averaged out in the structure that is given."], "on_the_method": {"known_error": "We have no test on magnets or on bands as narrow as its electrons' and holes', whose masses depend strongly on the functional and the U, and whose real carriers often hop as small polarons."}}, "run_times": {"this_property": ["r²SCAN+U single point with band energies, 5 runs (24 atoms, 128 k-points, spin-polarised): from 1.9 min (bands at 1 k-point) to 8.4 min (bands at 320 k-points) on 16 vCPUs (AMD EPYC), summing to 23 min.", "BoltzTraP2, band interpolation and Boltzmann transport (24 atoms, 18 bands, 86 irreducible k-points): 8 s on 4 vCPUs (AMD EPYC).", "Together these used 6.2 vCPU-hours."]}}